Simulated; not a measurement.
{"formula": "Y3Sc2S7", "space_group": "Cm", "property": "optical response and colour of a metal", "method": {"name": "r²SCAN", "program": "dft", "known_error": "In our tests on 21 metals, its reflectance near 633 nm missed the measured one by 4 percentage points in the median, but by 19 to 28 in copper, TiN and AuAl₂, and in an earlier test by 38 in VN."}, "notes": ["The spectrum is that of independent particles, without local fields or spin–orbit coupling. The free electrons' damping isn't calculated, but taken as 0.1 eV. The transitions between bands are smeared by 0.1 eV, and their lifetimes, which would smooth peaks and dips, are left out.", "A reflectance is a flat surface's at normal incidence, and the colour is that of its mirror reflection in daylight. They and ε are means over polarisations. The film is free-standing and has that mean ε, and the sunlight is AM1.5G. The sphere is far smaller than the wavelength, and a value for a range is a mean over photon energy. The dip is the lowest clear local minimum from 390 to 750 nm, and its place is only rough.", "The lowest plasmon is taken as the first energy at which ε₁ rises through zero with an ε₂ under 2, or under 5 if that zero is sharp. The strongest peak of energy loss can lie far higher."], "caution": "The crystal's structure or ground state is in some doubt; see the notes after the results.", "values": {"unscreened_plasma_energy_of_free_electrons_eV": 2.1, "least_unscreened_plasma_energy_over_polarisations_eV": 0.79, "polarisation_of_plasmon_and_onset": "in the direction in which the crystal conducts best", "lowest_plasmon_eV": 1.2, "interband_onset_eV": 0.99, "width_of_clear_window_above_plasmon_eV": 0.0, "reflectance_percent": {"450 nm": 23, "550 nm": 18, "633 nm": 15, "650 nm": 14}, "permittivity_at_633_nm": {"ε1": 4.9, "ε2": 0.89}, "dip_in_reflectance": {"wavelength_nm": 680, "reflectance_percent": 14}, "interband_ε2": {"0.5 eV": 0.62, "0.75 eV": 2.5, "1 eV": 4.6, "1.25 eV": 4.4, "1.5 eV": 2.8, "2 eV": 0.74, "3 eV": 0.72, "5 eV": 7.3}, "colour_CIELAB": {"L*": 49, "a*": -2, "b*": -9, "C*": 9}, "sunlight_absorbed_by_an_opaque_piece_percent": 76, "daylight_through_a_10_nm_film_percent": 87, "width_of_hyperbolic_range_eV": 0.65, "absorption_of_a_small_sphere_in_water_um2_per_um3": {"400 to 700 nm": 1.8, "700 to 1350 nm": 9.3}, "mean_interband_ε2_from_800_to_2500_nm": 3.2}, "structure": {"cell": {"a": 12.38, "b": 3.736, "c": 11.398, "beta": 104.43}, "sites": [["Y", "2a", 0, 0, 0], ["Y", "2a", 0.1872, 0, 0.7592], ["Y", "2a", 0.5855, 0, 0.383], ["Sc", "2a", 0.7773, 0, 0.156], ["Sc", "2a", 0.8863, 0, 0.5721], ["S", "2a", 0.1541, 0, 0.2216], ["S", "2a", 0.2335, 0, 0.5239], ["S", "2a", 0.3868, 0, 0.0858], ["S", "2a", 0.5386, 0, 0.6223], ["S", "2a", 0.6362, 0, 0.9336], ["S", "2a", 0.8526, 0, 0.7832], ["S", "2a", 0.9198, 0, 0.3609]], "relaxed_in": "r²SCAN", "starting_structure": "a guess, made by putting other elements into another crystal's structure, and relaxing or resizing it with learned potentials"}, "ground_state": {"method": "r²SCAN", "program": "dft", "energy_above_hull_meV_per_atom": 6, "magnetic_order": "none"}, "notes_on_the_results": {"notes": ["The free electrons' plasma energy is 2.10 eV (3.2 along b, 1.5 at 6° from a and 0.8 nearly perpendicular to the ab plane). The plasmon is given for light polarised in the direction in which the crystal conducts best. With the transitions between bands, the lowest plasmon lies at 1.20 eV, where that polarisation's ε₁ rises through zero and ε₂, with the free electrons' part, is 1.9.", "Up to 8 eV, the mean ε₂ of the transitions between bands has local peaks of 4.9 at 1.1 eV, 8.4 at 4.0 eV and 8.4 at 5.9 eV. For light polarised in the direction in which the crystal conducts best, the ε₂ of the transitions between bands first reaches 1 at 0.99 eV. It is over 1 at the plasmon, so no clear window, in which it would stay under 1, opens there.", "At 633 nm, depending on the polarisation, the reflectance runs from 13 to 19%, a contrast of 6 points.", "Between 0.5 and 5 eV, a small sphere of it in water absorbs with its most prominent peak at 0.96 eV, where its cross-section for each volume is 20 μm² per μm³ and ε is −3.4 + 2.0i for the polarisation that absorbs most. By 5 eV that cross-section has risen further, to 29. The sphere's plasmon needs ε₁ near −3.5 and a small ε₂.", "From 0.38 eV to 1.03 eV the crystal is hyperbolic: ε₁ is negative for one polarisation and positive for another, and in both larger in size than ε₂. The loss matters least at 0.64 eV, where ε is −18 + 4.0i along b and 6.1 + 1.0i at 18° from a. Its lower end is set by the positive ε₁, and just beyond it ε is 2.9 + 3.1i at 38° from c. Its upper end is set by the negative ε₁, and just beyond it ε is −1.9 + 2.1i along b.", "The remaining notes are on the crystal's structure and ground state.", "Learned potentials relaxed some other structures of this formula and put them higher, and DFT didn't calculate them, so one may still be lower."]}, "run_times": {"this_property": ["r²SCAN single point with independent-particle optics (12 atoms, 240 k-points, 148 bands, k·p interpolation between the k-points): 49 s on 16 vCPUs (AMD EPYC)."]}}